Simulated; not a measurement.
{"subject": "Diffusion of one Co adatom on Co(0001) with Ge in a quarter of its top layer", "series": ["Adatoms on Co(0001) with Ge in a quarter of its top layer, in which the adatom changes", "Co adatoms on Co(0001), with a solute in a quarter of its top layer, in which the solute changes"], "substrate": "The cell has Co₆₀Ge₄ and one adatom, in 10.06 × 10.06 Å at 60°, and is 22.0 Å high. It was cut from the hcp crystal (a = 2.516 Å in RPBE, and r²SCAN+rVV10's c/a of 1.626), with close-packed rows along x, and its lowest 32 atoms are held. The added element's arrangement is a chosen model, p(2×2), and wasn't compared with others, such as mixed, clustered or misfitted ones. In RPBE the slab's moments of over 0.3 μB are all parallel. The clean slab was relaxed in each semilocal method, also from one random shake, which found nothing lower by over 0.02 eV. No other reconstruction was tried, whatever the real face does.", "method": {"RPBE": "Plane-wave PAW in the DFT code, with a cutoff of 420 eV (the middle of a smooth one), 3 × 3 k-points centred on Γ, Gaussian smearing of 0.15 eV extrapolated to zero, and a dipole correction. Spin is collinear, with a free moment. Each site and saddle is converged to 0.03 eV/Å on DFT's own forces, and each saddle's DFT curvature along its path is negative or nearly zero, unless a doubt says otherwise. Forces had an SCF tolerance of 1e-6 eV an atom, which is looser than the default. Each energy had the default, and the program's search for lower electronic states. In a magnetic slab that search keeps the order of the slab's moments.", "r²SCAN+rVV10": "Converged in the same way at its own lattice constant (-2.1%), with a cutoff of 510 eV. Its points began at RPBE's, and it had no search of its own for other sites or paths.", "search": "The learned potential PET-OMat-S v1.0.0, corrected to this case's 25 RPBE points, proposed the structures. From 10 unlike places it found 2 sites and traced 1 path between sites, and 5 exchanges with one surface atom, of which DFT followed the lowest if it came within about 0.6 eV of the hops. Every energy here is DFT's, but which sites a saddle joins, and the stability of each point in other directions, rest on that corrected potential.", "left_out": "The energies have no zero-point or thermal part, and no spin–orbit coupling. The cell is neutral, and the surface has no defects but those named."}, "known_errors": ["No measurement on a strained, capped, alloyed or partly covered metal was compared. Against 87 measured barriers on flat faces, mostly of metals, r²SCAN+rVV10's median error is 26% (0.08 eV), more often too high than too low, which misses our mark of 20%. Between cases that share an adatom or a substrate and differ by over 0.1 eV, it has the right order in 169 of 186 pairs, with a mean error of 47% of the mean difference. The measurements have errors too, and those of different laboratories sometimes differ severalfold. On the 67 that all three have, the median errors are 25% in r²SCAN+rVV10, 26% in PBEsol and 19% in RPBE.", "Against 26 measured adsorption energies of metal atoms, nearly all on metals, r²SCAN+rVV10's median error is 26% (0.53 eV; always guessing the measured median gives 15%), and it binds too strongly in 21. That misses our mark of 10%.", "A harder search from other starts, begun on another potential, was made for 24 random cases of this sort. It changed none of 31 barriers by over 0.03 eV, and 2 more had a value in only one of the searches. Rearranged structures are only met by chance, and it met one over 0.1 eV below the usual search's lowest in 1 of those cases. In one its lowest site was 1.6 eV (20%) higher.", "In 15 random cases on flat metals, two more layers with a finer k-mesh and more vacuum changed barriers by a mean of 0.01 eV (2% of their mean size) and at most 0.03 eV, and adsorption energies by a mean of 0.04 eV (1% or less of their mean size) and at most 0.14 eV. In 1 case the larger cell gave no barrier. In one more the two cells' lowest sites were unlike structures, 2.8 eV apart.", "In 11 random cases on flat metals, a wider cell changed barriers by a mean of 0.01 eV (3% of their mean size) and at most 0.07 eV, and adsorption energies by a mean of 0.04 eV (1% of their mean size) and at most 0.11 eV. In one more the two cells' lowest sites were unlike structures, 1.1 eV apart."], "meanings": "An adsorption energy is from the clean slab and the free atom, and is negative where the atom binds. A barrier for hopping is the highest saddle on the lowest route that was found from the adatom's lowest site to a copy of it, less that site's energy. A structure counts as rearranged, and not as a site, if an atom of the slab has left its place, or if the adatom lies over 2 Å below where it would touch the slab from above (by covalent radii). In an exchange the adatom takes a surface atom's place, and that atom becomes the adatom. Its barrier also counts from the lowest site.", "doubts": ["Some of these results are doubtful; see the notes after them."], "energies_eV": {"barrier for hopping, in the easiest direction": {"RPBE": 0.395, "r²SCAN+rVV10": 0.333}, "barrier for exchange with a surface atom": {"RPBE": 0.918, "r²SCAN+rVV10": 0.828}, "adsorption energy": {"RPBE": -2.971, "r²SCAN+rVV10": -3.155}, "energy after an exchange, from the adatom's lowest site": {"RPBE": -0.953}}, "rates_per_second": {"about": "At 25, 100, 250 and 400 °C, for crossing one copy of that saddle from the site that its barrier counts from, by transition-state theory with no tunnelling or recrossing. Every method takes RPBE's prefactors, which treat the adatom alone, on a held slab, as a quantum harmonic oscillator. The prefactors haven't been checked against measurements, and an error of 0.1 eV in a barrier changes a rate 49-fold at 25 °C and 5.6-fold at 400 °C.", "hopping, in the easiest direction": {"prefactor": "2.2e12, 2.2e12, 2.2e12, 2.2e12 (from vibrations of 3.2, 3.2 and 6.5 THz at the site, and 4.8 and 6.4 THz across the saddle)", "RPBE": "4.5e5, 1.0e7, 3.4e8, 2.4e9", "r²SCAN+rVV10": "5.1e6, 6.9e7, 1.3e9, 6.9e9"}, "exchange with a surface atom": {"prefactor": "2.2e12, 2.2e12, 2.2e12, 2.2e12 (assumed to be that for hopping in the easiest direction, so these rates may be tenfold off or more)", "RPBE": "6.6e-4, 8.6e-1, 3.1e3, 2.9e5", "r²SCAN+rVV10": "2.2e-2, 1.4e1, 2.3e4, 1.4e6"}}, "routes_in_RPBE": {"barrier for hopping, in the easiest direction": "Routes of this height span the whole plane. On the corrected potential one of them has 2 moves, of 2.9 and 2.9 Å, and advances by (2.5, 4.3) Å.", "barrier for exchange with a surface atom": "On the corrected potential the Ge atom that is pushed out ends 4.3 Å from where the adatom was."}, "sites_and_saddles_in_RPBE": {"lowest site": {"place": "an hcp hollow (above an atom of the second layer)", "nearest_neighbours_A": "3 Co at 2.29", "height_over_the_clean_slab's_outermost_atom_A": 1.46, "most_displaced_atom_of_the_slab": "Co, by 0.07 Å", "adatom's_Bader_charge_e": 0.09, "adatom's_Hirshfeld_moment_muB_along_the_top_layer's": 2.15, "change_in_the_work_function_eV": -0.44, "atoms_around_the_adatom_A": "Co 0.00 0.00 0.00; Co -1.30 -0.75 -1.72; Co 1.30 -0.75 -1.72; Co 0.00 1.50 -1.72; Ge 0.00 -2.91 -1.48; Ge -2.52 1.46 -1.48; Ge 2.52 1.46 -1.48; Co 0.00 0.00 -3.75"}, "saddle of the hop": {"energy_over_the_lowest_site_eV": 0.395, "place": "0.3 Å from a bridge", "nearest_neighbours_A": "1 Co at 2.16, 1 Ge at 2.32", "height_over_the_clean_slab's_outermost_atom_A": 1.43, "most_displaced_atom_of_the_slab": "Ge, by 0.23 Å", "adatom's_Bader_charge_e": 0.06, "adatom's_Hirshfeld_moment_muB_along_the_top_layer's": 1.93, "change_in_the_work_function_eV": -0.4, "adatom's_rough_share_of_the_motion_along_the_path": 0.92, "atoms_around_the_adatom_A": "Co 0.00 0.00 0.00; Co 0.58 -1.02 -1.82; Ge -0.89 1.51 -1.52; Co 1.65 1.28 -1.63; Co -1.97 -0.80 -1.65; Co 3.03 -0.85 -1.73; Co -0.78 -3.05 -1.74; Co -0.77 -0.12 -3.71; Ge 1.76 -3.07 -1.41; Co 0.50 3.56 -1.75; Co -3.34 1.35 -1.75; Co 1.75 -0.12 -3.75"}, "saddle of the exchange": {"energy_over_the_lowest_site_eV": 0.918, "nearest_neighbours_A": "2 Co at 2.22, 1 Ge at 2.27, 2 Co at 2.66", "height_over_the_clean_slab's_outermost_atom_A": 0.81, "most_displaced_atom_of_the_slab": "Ge, by 1.75 Å, with its neighbours 1 Co at 2.27, 1 Co at 2.33, 1 Co at 2.34 Å", "adatom's_Bader_charge_e": -0.01, "adatom's_Hirshfeld_moment_muB_along_the_top_layer's": 1.77, "change_in_the_work_function_eV": -0.08, "adatom's_rough_share_of_the_motion_along_the_path": 0.72, "atoms_around_the_adatom_A": "Co 0.00 0.00 0.00; Co 0.47 1.82 -1.18; Co 1.81 -0.51 -1.18; Ge -1.91 -1.12 0.48; Co 0.23 -2.44 -1.04; Co -2.00 1.42 -1.04; Co 0.31 0.18 -2.97; Co 2.96 1.70 -1.12; Co -3.48 -0.57 -1.16; Co -2.24 -2.74 -1.16; Co -2.17 0.18 -3.10; Co -0.93 -1.97 -3.10; Co -0.89 2.36 -3.13; Co 1.59 -1.96 -3.13; Co -0.93 3.80 -1.13; Co 2.82 -2.71 -1.13"}, "end of the exchange": {"energy_over_the_lowest_site_eV": -0.953, "nearest_neighbours_A": "1 Ge at 2.38, 3 Co at 2.45, 2 Co at 2.48, 2 Co at 2.49, 2 Co at 2.54", "height_over_the_clean_slab's_outermost_atom_A": -0.32, "most_displaced_atom_of_the_slab": "Ge, by 2.12 Å, with its neighbours 1 Co at 2.38, 1 Co at 2.41, 1 Co at 2.42 Å", "place": "in the place of the atom that it pushed out", "adatom's_Bader_charge_e": -0.12, "adatom's_Hirshfeld_moment_muB_along_the_top_layer's": 1.43, "change_in_the_work_function_eV": 0.04, "atoms_around_the_adatom_A": "Co 0.00 0.00 0.00; Ge -1.21 -0.70 1.93; Co 1.25 0.72 -1.98; Co -0.02 -1.47 -1.96; Co -1.28 0.71 -1.96; Co 1.23 2.15 -0.01; Co 2.48 -0.01 -0.01; Co -1.27 2.14 0.01; Co 1.22 -2.17 0.02; Co -2.54 -0.01 0.04; Co -1.28 -2.20 0.04; Co -0.02 2.89 -1.99; Co 2.49 -1.46 -1.99; Co -2.52 -1.46 -1.98; Co -0.02 -0.01 -4.04"}, "other site 1": {"energy_over_the_lowest_site_eV": 0.089, "place": "an fcc hollow (above no atom of the second layer)", "nearest_neighbours_A": "3 Co at 2.30", "height_over_the_clean_slab's_outermost_atom_A": 1.48, "most_displaced_atom_of_the_slab": "Co, by 0.07 Å", "adatom's_Bader_charge_e": 0.1, "adatom's_Hirshfeld_moment_muB_along_the_top_layer's": 2.17, "change_in_the_work_function_eV": -0.44, "atoms_around_the_adatom_A": "Co 0.00 0.00 0.00; Co 0.00 -1.50 -1.74; Co 1.30 0.75 -1.74; Co -1.30 0.75 -1.74; Ge 2.52 -1.45 -1.49; Ge -2.52 -1.45 -1.49; Ge 0.00 2.91 -1.49; Co 1.26 -0.73 -3.78; Co -1.26 -0.73 -3.78; Co 0.00 1.46 -3.78"}}, "clean_surface": {"work_function_eV": {"RPBE": 4.5, "r²SCAN+rVV10": 4.54}, "top_layer's_d_band_centre_from_the_Fermi_level_eV": {"RPBE": {"Co": -1.45}}, "largest_Hirshfeld_moment_of_an_atom_muB": {"RPBE": 1.82, "r²SCAN+rVV10": 1.81}}, "free_atom": {"moment_muB": {"RPBE": 3.0, "r²SCAN+rVV10": 3.0}}, "notes_on_the_results": {"doubts": ["For the saddle of the hop and other site 1, the program warned in r²SCAN+rVV10 that it couldn't confirm the electronic state as the lowest."]}, "run_times": ["r²SCAN+rVV10 relaxation of a bulk metal in the DFT code (2 atoms): 14 s on 8 vCPUs (AMD EPYC).", "r²SCAN+rVV10 relaxation of a clean slab (64 atoms): 341 s on 16 vCPUs (AMD EPYC).", "RPBE relaxation of a bulk metal in the DFT code (2 atoms): 13 s on 8 vCPUs (AMD EPYC).", "RPBE relaxation of a clean slab, 2 runs (64 atoms): 35 to 158 s each on 16 vCPUs (AMD EPYC).", "search for sites and paths on the learned potential PET-OMat-S v1.0.0 (65 atoms): 161 s on 8 vCPUs (AMD EPYC).", "RPBE single points that steer the search in the DFT code, 5 runs (65 atoms): 57 to 174 s each on 16 vCPUs (AMD EPYC, AMD EPYC 9755, Intel Xeon 6975P-C).", "search for sites and paths on the learned potential PET-OMat-S v1.0.0, corrected to the DFT points so far, 3 runs (65 atoms): 161 to 227 s each on 8 vCPUs (AMD EPYC, Intel Xeon).", "RPBE points that settle a minimum, and its search for lower states, in the DFT code, 3 runs (65 atoms): 154 to 282 s each on 16 vCPUs (AMD EPYC).", "RPBE points that settle a saddle, and its search for lower states, in the DFT code, 3 runs (65 atoms): 244 to 526 s each on 16 vCPUs (AMD EPYC, Intel Xeon).", "RPBE single point of a clean slab, with the search for lower states, in the DFT code (64 atoms): 153 s on 16 vCPUs (AMD EPYC).", "RPBE states of a free atom in the DFT code (1 atoms): 30 s on 8 vCPUs (AMD EPYC).", "RPBE single points for the adatom's vibrations in the DFT code, 2 runs (65 atoms): 428 to 444 s each on 16 vCPUs (AMD EPYC 9755, Intel Xeon).", "r²SCAN+rVV10 single point of a clean slab, with the search for lower states, in the DFT code (64 atoms): 288 s on 16 vCPUs (AMD EPYC).", "r²SCAN+rVV10 states of a free atom in the DFT code (1 atoms): 152 s on 8 vCPUs (AMD EPYC).", "r²SCAN+rVV10 points that settle a minimum, and its search for lower states, in the DFT code, 2 runs (65 atoms): 1,214 to 1,346 s each on 16 vCPUs (Intel Xeon).", "r²SCAN+rVV10 points that settle a saddle, and its search for lower states, in the DFT code, 2 runs (65 atoms): 716 to 959 s each on 16 vCPUs (AMD EPYC)."]}